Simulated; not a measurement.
{"series": "Loss of L from PdL2 as a neutral molecule, in the gas", "what_changes": "the ligand L", "about": "These values are gathered from the members' own records, and the series may have further members that aren't given here. A pair of members is compared in the methods that have both. The methods disagree on it if two put it in opposite orders, each by more than any stated margin, and it's otherwise too close to tell if one is within that margin. Signs are counted likewise. A percentage is null where the mean size is within the margin. Agreement between methods doesn't show that they're right.", "quantities": [{"quantity": "the reaction's enthalpy at 298 K, in kJ/mol", "methods_and_checks": ["Single points, in Gaussian bases, on PBE0-D3(BJ) structures, with shared vibrational and spin–orbit terms. CCSD(T) is in a triple-zeta basis, with MP2's correction to quadruple zeta. A member may never have been made. The check that follows covers only the members that are marked as within it. On 25 measured binding enthalpies of neutral ligands (mostly CO on transition metals, and amines and ethers on group 13), ωB97M-V is off by a mean of 13 kJ/mol (12%), and misses the marks that were set beforehand."], "members": [{"member": "Pd(CO)2 (L = CO, carbonyl)", "ωB97M-V": 122.2, "PBE0-D3(BJ)": 145.9, "r²SCAN-D4": 163.2, "ωB97M(2)": 141.2, "CCSD(T)": 136.3}, {"member": "Pd(PF3)2 (L = PF3, trifluorophosphine)", "ωB97M-V": 111.1, "PBE0-D3(BJ)": 127.0, "r²SCAN-D4": 139.7, "ωB97M(2)": 126.4, "CCSD(T)": 122.4}, {"member": "Pd(PMe3)2 (L = PMe3, trimethylphosphine)", "ωB97M-V": 147.5, "PBE0-D3(BJ)": 160.4, "r²SCAN-D4": 167.3, "ωB97M(2)": 167.8, "CCSD(T)": 165.4}], "agreement": {"margin": 4.0, "all methods": {"on_each_member's_sign": {"agree": 3, "disagree": 0}, "on_each_pair's_order": {"agree": 3, "disagree": 0}}, "PBE0-D3(BJ) against ωB97M-V": {"on_each_member's_sign": {"agree": 3, "disagree": 0}, "on_each_pair's_order": {"agree": 3, "disagree": 0}, "mean_difference": 17.5, "mean_absolute_difference_as_percent_of_the_mean_size": 13.8, "mean_absolute_difference_in_changes_between_members_as_percent_of_their_mean_size": 29.7}, "r²SCAN-D4 against ωB97M-V": {"on_each_member's_sign": {"agree": 3, "disagree": 0}, "on_each_pair's_order": {"agree": 3, "disagree": 0}, "mean_difference": 29.8, "mean_absolute_difference_as_percent_of_the_mean_size": 23.5, "mean_absolute_difference_in_changes_between_members_as_percent_of_their_mean_size": 58.2}, "ωB97M(2) against ωB97M-V": {"on_each_member's_sign": {"agree": 3, "disagree": 0}, "on_each_pair's_order": {"agree": 3, "disagree": 0}, "mean_difference": 18.2, "mean_absolute_difference_as_percent_of_the_mean_size": 14.3, "mean_absolute_difference_in_changes_between_members_as_percent_of_their_mean_size": 13.7}, "CCSD(T) against ωB97M-V": {"on_each_member's_sign": {"agree": 3, "disagree": 0}, "on_each_pair's_order": {"agree": 3, "disagree": 0}, "mean_difference": 14.4, "mean_absolute_difference_as_percent_of_the_mean_size": 11.4, "mean_absolute_difference_in_changes_between_members_as_percent_of_their_mean_size": 18.1}}}, {"quantity": "the length of the bond that breaks, in Å", "methods_and_checks": ["Relaxed in PBE0-D3(BJ), in the DFT code. On 33 measured gas-phase bond lengths, PBE0-D3(BJ) is off by a mean of 0.009 Å (0.5%), and passes the marks that were set beforehand."], "members": [{"member": "Pd(CO)2 (L = CO, carbonyl)", "PBE0-D3(BJ)": 1.925}, {"member": "Pd(PF3)2 (L = PF3, trifluorophosphine)", "PBE0-D3(BJ)": 2.209}, {"member": "Pd(PMe3)2 (L = PMe3, trimethylphosphine)", "PBE0-D3(BJ)": 2.26}]}]}